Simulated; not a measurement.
{"formula": "SrAg2SnS4", "space_group": "I222", "property": "Seebeck coefficient against doping and temperature", "of": {"carriers": "holes"}, "method": {"name": "Boltzmann equation at a constant relaxation time, on HSE06's bands with spin–orbit coupling, as our own script fitted them to its levels and r²SCAN's", "program": "The DFT code and BoltzTraP2 26.3.1", "known_error": "In our tests on 16 doped crystals with gaps under 1 eV in r²SCAN, it missed 66 measured coefficients by 20 μV/K in the median, and nine in ten by under 70."}, "notes": ["BoltzTraP2 interpolated the bands from 140 k-points that symmetry leaves distinct, and misses further points near the edges by about 1 meV.", "Each mass is that of one parabolic band with as many holes and the same conductivity or Seebeck coefficient.", "The values without an axis are for grains of all orientations side by side.", "While one sign of carrier conducts, the coefficient depends on how the relaxation time changes with energy, and not on its length. The second set of values has scattering in proportion to the density of states, which in doped crystals missed measurements by more, nearly always falling short, and sometimes had the wrong sign.", "The highest power factor is sought among the dopings of 10¹⁷ to 10²¹ per cm³ that give the coefficient the carriers' own sign, and leave the Fermi level within 0.5 eV of the gap.", "Doping only moves the Fermi level in the static crystal's bands, which is crude at 10²¹ per cm³. Phonon drag and polarons are left out, and whether the crystal can be so doped or so heated isn't calculated.", "The remaining notes are on the crystal's structure and ground state.", "r²SCAN puts Cu's and Ag's filled d levels too high, so such a compound's gap is typically 0.6 to 1.1 eV too narrow, and can close."], "caution": "Some of these results are doubtful; see the notes after them.", "structure": {"cell": {"a": 6.9, "b": 7.125, "c": 7.824}, "sites": [["Ag", "4i", 0, 0, 0.3083], ["Sr", "2b", 0.5, 0, 0], ["Sn", "2d", 0, 0.5, 0], ["S", "8k", 0.202, 0.306, 0.8227]], "relaxed_in": "r²SCAN", "starting_structure": "a calculated one, made by putting other elements into a structure from the Materials Project or the Crystallography Open Database and relaxing it with the learned potential PET-OMat"}, "values": {"net_doping_per_cm3": [1e+18, 1e+19, 1e+20, 1e+21], "seebeck_coefficient_microvolt_per_K": {"300 K": [395, 205, 65, null], "600 K": [486, 291, 120, null], "900 K": [539, 344, 162, null]}, "seebeck_coefficient_with_scattering_by_density_of_states_microvolt_per_K": {"300 K": [344, 161, 39, null], "600 K": [434, 241, 78, null], "900 K": [483, 290, 113, null]}, "seebeck_coefficient_by_axis_microvolt_per_K": {"a": {"300 K": [395, 205, 65, null], "600 K": [486, 291, 119, null], "900 K": [539, 344, 162, null]}, "b": {"300 K": [395, 205, 65, null], "600 K": [486, 291, 120, null], "900 K": [540, 344, 162, null]}, "c": {"300 K": [395, 205, 66, null], "600 K": [487, 292, 121, null], "900 K": [540, 346, 164, null]}}, "conductivity_over_relaxation_time_1e18_per_ohm_m_s": {"300 K": [0.065, 0.65, 6.0, null], "600 K": [0.062, 0.62, 5.8, null], "900 K": [0.059, 0.59, 5.6, null]}, "conductivity_over_relaxation_time_by_axis_1e18_per_ohm_m_s": {"a": {"300 K": [0.08, 0.79, 7.3, null], "600 K": [0.076, 0.76, 7.1, null], "900 K": [0.072, 0.72, 6.8, null]}, "b": {"300 K": [0.087, 0.87, 8.1, null], "600 K": [0.083, 0.83, 7.8, null], "900 K": [0.079, 0.79, 7.5, null]}, "c": {"300 K": [0.029, 0.29, 2.7, null], "600 K": [0.028, 0.27, 2.6, null], "900 K": [0.026, 0.26, 2.5, null]}}, "undoped_seebeck_coefficient_microvolt_per_K": {"600 K": -168, "900 K": -103}, "undoped_seebeck_coefficient_with_scattering_by_density_of_states_microvolt_per_K": {"600 K": -459, "900 K": -305}, "undoped_seebeck_coefficient_by_axis_microvolt_per_K": {"a": {"600 K": -258, "900 K": -175}, "b": {"600 K": 69, "900 K": 84}, "c": {"600 K": -396, "900 K": -273}}, "undoped_conductivity_over_relaxation_time_1e18_per_ohm_m_s": {"600 K": 5.7e-05, "900 K": 0.0037}, "undoped_conductivity_over_relaxation_time_by_axis_1e18_per_ohm_m_s": {"a": {"600 K": 7.7e-05, "900 K": 0.005}, "b": {"600 K": 6.1e-05, "900 K": 0.0039}, "c": {"600 K": 3.3e-05, "900 K": 0.0022}}, "undoped_carriers_of_each_sign_per_cm3": {"600 K": 380000000000000.0, "900 K": 2.6e+16}, "fermi_level_below_the_valence_band_top_eV": {"300 K": [-0.05, 0.02, 0.16, null], "600 K": [-0.16, -0.04, 0.14, null], "900 K": [-0.29, -0.11, 0.11, null]}, "conductivity_mass_in_electron_masses": {"300 K": [0.43, 0.43, 0.47, null], "600 K": [0.45, 0.46, 0.48, null], "900 K": [0.48, 0.48, 0.5, null]}, "seebeck_mass_in_electron_masses": {"300 K": [0.46, 0.47, 0.48, null], "600 K": [0.47, 0.47, 0.48, null], "900 K": [0.48, 0.48, 0.49, null]}, "highest_power_factor_over_relaxation_time_1e10_W_per_m_K2_s": {"300 K": 3.1, "600 K": 8.5, "900 K": 15}, "doping_at_that_power_factor_per_cm3": {"300 K": 3e+19, "600 K": 8e+19, "900 K": 1e+20}, "seebeck_coefficient_at_that_power_factor_microvolt_per_K": {"300 K": 129, "600 K": 137, "900 K": 137}, "gap_of_these_bands_eV": 1.11}, "ground_state": {"method": "r²SCAN", "program": "dft", "energy_above_hull_meV_per_atom": 0, "magnetic_order": "none"}, "notes_on_the_results": {"notes": ["The bands are r²SCAN's, corrected by a fit to HSE06's own levels at 44 k-points. Near the edges the fit misses a point that is left out of it by about 1 meV, on average.", "The bands have a gap of 1.11 eV, against a gap of 0.57 eV in r²SCAN with spin–orbit coupling.", "Within 0.3 eV of their top, the valence bands have maxima at the zone-boundary point k = (0, 0, 1) (one valley). Here k is in the reciprocal axes of the conventional cell. Valleys with a barrier of under 15 meV between them count as one.", "The undoped values hang on the gap, and the coefficient above all on the assumption that electrons and holes have the same relaxation time. At 600 and 900 K they hold only for a perfect crystal, since a real one's defects can outnumber so few carriers. At 600 K the coefficient can be tens of μV/K off, since the sums count no state over 18 kT from the Fermi level. At 300 K the gap is too wide for the sums to give them.", "A null Seebeck coefficient at one doping is where the Fermi level would lie over 0.5 eV beyond the gap, which wasn't calculated."]}, "run_times": {"this_property": ["r²SCAN+SOC single point with band energies, 4 runs (8 atoms, 108 k-points): from 11 s (bands at 8 k-points) to 26 s (bands at 82 k-points) on 16 vCPUs (AMD EPYC), summing to 74 s.", "Gaussian-process model of a hybrid's correction to the bands, 3 runs: 1 to 2 s each on 4 vCPUs (AMD EPYC), summing to 5 s.", "HSE06+SOC single point with band energies, 2 runs (8 atoms, 3×3×3 k-mesh, light settings): 91 s (bands at 16 k-points) and 1.9 min (bands at 20 k-points) on 16 vCPUs (AMD EPYC).", "BoltzTraP2, band interpolation and Boltzmann transport (8 atoms, 4 bands, 140 irreducible k-points): 4 s on 4 vCPUs (AMD EPYC).", "BoltzTraP2, band interpolation and search for valleys (8 atoms, 4 bands, 140 irreducible k-points): 2 s on 4 vCPUs (AMD EPYC).", "Together these used 76 vCPU-minutes."]}}